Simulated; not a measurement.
{"formula": "LuFeTeO6", "space_group": "P-31c", "property": "relaxed structure and formation energy", "method": {"name": "r²SCAN+U (U = 2.5 eV on Fe)", "program": "dft", "known_error": "On oxides and halides with a U in our tests, it missed measured formation enthalpies by 0.03 eV per atom and volumes by 1% on average. Its competing phases and elements may have used any of our builds. Put on one zero, their energies agreed within 0.13 meV per atom in nine of ten, but about one magnetic run in fifty ended in another state."}, "notes": ["A learned potential took the relaxation's first steps, and DFT finished it. No distortion of lower symmetry was looked for, except any that an order of spins or orbitals brings, so the crystal may be unstable against one.", "The values with spin–orbit coupling rest on a further run, with no atom moved and the spins started along c. All the others leave it out.", "The hull is built from a list of measured and predicted phases of these elements, in the same method. Most of those were relaxed by a learned potential and then loosely by DFT, which in a few left the potential's cell as it was.", "The energies of the metals with a U, and of O₂, F₂ and Cl₂, each have a shift that is fitted to measured formation enthalpies.", "Our list of phases has no other structure of this formula, so none was compared.", "Its gap is called direct or indirect in the zone of the magnetic cell, which is twice as large as the crystal's primitive cell and folds its bands.", "In our tests on oxides, the gap in r²SCAN with a U missed measured ones by 0.5 eV on average, and was about as often too wide as too narrow.", "r²SCAN+U can choose the wrong magnetic order, or give one to a crystal that really has none."], "values": {"formation_energy_eV_per_atom": -2.173, "energy_above_hull_meV_per_atom": 4, "band_gap_eV": 2.81, "gap_is_direct": false, "least_direct_gap_eV": 2.86, "density_g_per_cm3": 6.93, "volume_Å3_per_atom": 12.09, "magnetic_order": "antiferromagnetic", "kind_of_order_is_decided_in_this_method": true, "net_moment_μB_per_formula_unit": 0.0, "formation_energy_with_spin_orbit_eV_per_atom": -2.163, "band_gap_with_spin_orbit_eV": 2.81, "dimensions_of_bonding": 3, "is_polar": false, "nearest_neighbours_Å": {"Te–O": 1.92, "Fe–O": 2.02, "Lu–O": 2.25}, "neighbours": {"Lu": "6 O at 2.25 Å [LuO₆ octahedron]", "Fe": "6 O at 2.02 Å [FeO₆ octahedron, angles 80 to 95°]", "Te": "6 O at 1.92 Å [TeO₆ octahedron, angles 85 to 92°]", "O": "1 Te at 1.92 Å, 1 Fe at 2.02 Å and 1 Lu at 2.25 Å"}, "shortest_distances_of_other_pairs_Å": {"Lu–Fe": 3.8}, "lowest_mixture_of_other_formulas": [{"formula": "Fe2TeO6", "space_group": "P4_2/mnm", "share_of_atoms": 0.5, "formation_energy_eV_per_atom": -1.507, "structure_is_from": "the Materials Project"}, {"formula": "Lu2TeO6", "space_group": "P321", "share_of_atoms": 0.5, "formation_energy_eV_per_atom": -2.848, "structure_is_from": "the Materials Project"}], "energy_above_that_mixture_meV_per_atom": 4}, "structure": {"cell": {"a": 5.145, "c": 9.493}, "sites": [["Lu", "2b", 0, 0, 0], ["Fe", "2c", "1/3", "2/3", 0.25], ["Te", "2d", "2/3", "1/3", 0.25], ["O", "12i", 0.0146, 0.364, 0.6373]], "relaxed_in": "r²SCAN+U (U = 2.5 eV on Fe)", "before_relaxation": {"source": "a guess, made by putting other elements into another crystal's structure, and relaxing or resizing it with learned potentials", "space_group": "P-31c", "cell": {"a": 5.049, "c": 9.501}, "sites": [["Lu", "2b", 0, 0, 0], ["Fe", "2c", "1/3", "2/3", 0.25], ["Te", "2d", "2/3", "1/3", 0.25], ["O", "12i", 0.0061, 0.3601, 0.6376]]}}, "notes_on_the_results": {"notes": ["Through its 6 O, Lu shares corners with 6 Fe and 6 Te. Through its 6 O, Fe shares edges with 3 Te, and corners with 6 Lu. Through its 6 O, Te shares edges with 3 Fe, and corners with 6 Lu.", "The formation energy is relative to hcp Lu (ferromagnetic in r²SCAN, unlike the real metal; the moments lower that metal by about 25 meV per Lu atom), Fe's fitted energy, trigonal Te and O₂'s fitted energy.", "The relaxed crystal is itself among the listed phases, one built by analogy with a form of LaFeTeO₆.", "Occupations of the d shells' natural orbitals, out of 1 for each spin, with U = 2.5 eV on Fe: Fe, majority 1.00 × 3, 0.99 × 2 and minority 0.26 × 2, 0.08 × 3."]}, "run_times": {"relaxation_and_ground_state": ["The learned potential PET-OMat, first guess at the structure, which DFT may not use (18 atoms): 9 s on 4 vCPUs (Intel Xeon).", "r²SCAN+U single point, 7 runs (18 atoms): from 15 s (48 k-points, light settings) to 33 s (100 k-points, spin-polarised, light settings) on 4 vCPUs (Intel Xeon), summing to 2.8 min.", "r²SCAN+U single point, 7 runs (spin-polarised): from 7 s (36 atoms, 24 k-points, light settings) to 1.8 min (36 atoms, 128 k-points) on 16 vCPUs, summing to 2.8 min.", "r²SCAN+U relaxation, 2 runs (18 atoms, 48 k-points, spin-polarised, 6 steps): 13 to 21 s each on 16 vCPUs (Intel Xeon).", "r²SCAN+U search for the lowest filling of the orbitals (18 atoms, 18 k-points, spin-polarised, light settings): 53 s on 4 vCPUs (Intel Xeon).", "r²SCAN+U single point with band energies, 4 runs (36 atoms, spin-polarised): from 33 s (16 k-points, bands at 13 k-points) to 1.8 min (128 k-points, bands at 57 k-points) on 16 vCPUs (Intel Xeon), summing to 4.3 min.", "r²SCAN+U+SOC single point with band energies (36 atoms, 16 k-points, bands at 13 k-points): 1.8 min on 16 vCPUs (Intel Xeon).", "Together these used 2.8 vCPU-hours."]}}